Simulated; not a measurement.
{"formula": "Ac2CoRhO6", "space_group": "P2_1/c", "property": "relaxed structure and formation energy", "method": {"name": "r²SCAN+U (U = 2.3 eV on Co)", "program": "dft", "known_error": "On oxides and halides with a U in our tests, it missed measured formation enthalpies by 0.03 eV per atom and volumes by 1% on average."}, "notes": ["A learned potential took the relaxation's first steps, and DFT finished it. No distortion of lower symmetry was looked for, except any that an order of spins or orbitals brings, so the crystal may be unstable against one.", "The values with spin–orbit coupling rest on a further run, with no atom moved and the spins started along c. All the others leave it out.", "The hull is built from a list of measured and predicted phases of these elements, in the same method. Most of those were relaxed by a learned potential and then loosely by DFT, which in a few left the potential's cell as it was.", "The energies of the metals with a U, and of O₂, F₂ and Cl₂, each have a shift that is fitted to measured formation enthalpies.", "A label such as O1 counts that element's sites, in the structure's order.", "The formation energy is relative to Co's fitted energy, fcc Rh, fcc Ac and O₂'s fitted energy.", "Our list of phases has no other structure of this formula, so none was compared.", "Actinium has no stable isotope, so this crystal is radioactive.", "The magnetic orders were compared without spin–orbit coupling, which is strong on Rh, and can change which is lowest.", "r²SCAN+U can choose the wrong magnetic order, or give one to a crystal that really has none."], "caution": "Some of these results are doubtful; see the notes after them.", "values": {"formation_energy_eV_per_atom": -2.517, "energy_above_hull_meV_per_atom": 0, "band_gap_eV": 0.0, "states_at_fermi_level_per_eV_per_atom": 0.18, "unenhanced_sommerfeld_coefficient_mJ_per_K2_per_mol_of_atoms": 0.42, "density_g_per_cm3": 9.14, "volume_Å3_per_atom": 12.93, "magnetic_order": "ferromagnetic", "kind_of_order_is_decided_in_this_method": true, "net_moment_μB_per_formula_unit": 4.0, "formation_energy_with_spin_orbit_eV_per_atom": -2.514, "band_gap_with_spin_orbit_eV": 0.0, "states_at_fermi_level_with_spin_orbit_per_eV_per_atom": 0.19, "dimensions_of_bonding": 3, "is_polar": false, "nearest_neighbours_Å": {"Rh–O": 1.99, "Co–O": 2.06, "Ac–O": 2.54}, "neighbours": {"Co": "6 O (4 at 2.06 and 2 at 2.08 Å) [CoO₆ octahedron]", "Rh": "6 O (2 at 1.99, 2 at 2.01 and 2 at 2.03 Å) [RhO₆ octahedron]", "Ac": "10 O at 2.54 to 3.15 Å [2 more O at 3.26 to 3.28 Å]", "O1": "1 Rh at 1.99 Å, 1 Co at 2.06 Å (Rh–O–Co 160°) and 4 Ac (2 at 2.54 to 2.67 and 2 at 3.08 to 3.15 Å)", "O2": "1 Rh at 2.01 Å, 1 Co at 2.08 Å (Rh–O–Co 161°) and 3 Ac (1 at 2.56, 1 at 2.73 and 1 at 2.83 Å)", "O3": "1 Rh at 2.03 Å, 1 Co at 2.06 Å (Rh–O–Co 160°) and 3 Ac (1 at 2.54, 1 at 2.76 and 1 at 2.81 Å)"}, "shortest_distances_of_other_pairs_Å": {"Co–Ac": 3.36, "Rh–Ac": 3.37, "Ac–Ac": 3.98, "Co–Rh": 3.99}, "lowest_mixture_of_other_formulas": [{"formula": "AcCoO3", "space_group": "C2/c", "share_of_atoms": 0.5, "formation_energy_eV_per_atom": -2.548, "structure_is_by_analogy": true}, {"formula": "AcRhO3", "space_group": "Pnma", "share_of_atoms": 0.5, "formation_energy_eV_per_atom": -2.445, "structure_is_by_analogy": true}], "energy_above_that_mixture_meV_per_atom": -20}, "structure": {"cell": {"a": 5.684, "b": 5.703, "c": 9.798, "beta": 125.5}, "sites": [["Co", "2a", 0, 0, 0], ["Rh", "2d", 0.5, 0, 0.5], ["Ac", "4e", 0.2554, 0.0248, 0.7498], ["O", "4e", 0.1949, 0.0112, 0.2542], ["O", "4e", 0.2591, 0.7188, 0.0317], ["O", "4e", 0.3149, 0.2211, 0.0318]], "relaxed_in": "r²SCAN+U (U = 2.3 eV on Co)", "before_relaxation": {"source": "a calculated one from the Alexandria database", "space_group": "P2_1/c", "cell": {"a": 5.731, "b": 5.731, "c": 9.877, "beta": 125.22}, "sites": [["Co", "2a", 0, 0, 0], ["Rh", "2d", 0.5, 0, 0.5], ["Ac", "4e", 0.2562, 0.0355, 0.7504], ["O", "4e", 0.1812, 0.0088, 0.2515], ["O", "4e", 0.2569, 0.7144, 0.0371], ["O", "4e", 0.3244, 0.2197, 0.0373]]}}, "notes_on_the_results": {"notes": ["The states at the Fermi level are averaged over about 0.1 eV. Its bands overlap so little that this average may be what gives it most of them, so they and the Sommerfeld coefficient are only rough.", "Through its 6 O, Co shares faces with 4 Ac, edges with 4 Ac, and corners with 6 Rh. Through its 6 O, Rh shares faces with 4 Ac, edges with 4 Ac, and corners with 6 Co. Through its 10 O, Ac shares faces with 2 Co, 2 Rh and 2 Ac, edges with 2 Co, 2 Rh and 4 Ac, and corners with 8 Ac.", "The relaxed crystal is itself among the listed phases, one from Alexandria.", "Occupations of the d shells' natural orbitals, out of 1 for each spin, with U = 2.3 eV on Co: Co, majority 1.00 × 2, 0.99, 0.98 × 2 and minority 0.97, 0.94, 0.14, 0.13, 0.07.", "The electrons with a U may settle in several states, and this is the lowest that a search found in this cell.", "It has no gap, as the valence and conduction bands overlap, by at least 0.03 eV.", "With spin–orbit coupling it has no gap, as the valence and conduction bands, of both spins together, overlap by at least 0.04 eV. Without it there is none, as they overlap by at least 0.03 eV. The two overlaps come from different k-points, so a change in them needn't all be the coupling's.", "The crystal comes out as a metal with its U, which suits insulators: a U favours moments, and an order of charges or orbitals that would open a gap can be missed."]}, "run_times": {"relaxation_and_ground_state": ["The learned potential PET-OMat, first guess at the structure, which DFT may not use (20 atoms): 8 s on 4 vCPUs (Intel Xeon).", "r²SCAN+U single point, 25 runs (spin-polarised): from 30 s (20 atoms, 96 k-points, light settings) to 9.6 min (40 atoms, 80 k-points) on 16 vCPUs, summing to 63 min.", "r²SCAN+U single point, 5 runs (20 atoms): from 34 s (24 k-points, spin-polarised, light settings) to 1.8 min (36 k-points, spin-polarised) on 4 vCPUs (Intel Xeon), summing to 5.6 min.", "r²SCAN+U search for the lowest filling of the orbitals, 2 runs (20 atoms, 12 k-points, spin-polarised, light settings): 33 s to 25 min each on 4 vCPUs (Intel Xeon).", "r²SCAN+U relaxation, 4 runs: from 3.2 min (20 atoms, 150 k-points, 8 steps) to 55 min (40 atoms, 80 k-points, spin-polarised, 10 steps) on 16 vCPUs (Intel Xeon), summing to 89 min.", "r²SCAN+U single point with band energies, 3 runs (20 atoms, 350 k-points, spin-polarised): from 2.0 min (bands at 15 k-points) to 3.0 min (bands at 226 k-points) on 16 vCPUs (Intel Xeon), summing to 7.4 min.", "r²SCAN+U single point with density of states (20 atoms, 80 k-points, 640-point k-mesh for the density of states, spin-polarised): 1.8 min on 16 vCPUs (Intel Xeon).", "r²SCAN+U+SOC single point with density of states (20 atoms, 80 k-points, 640-point k-mesh for the density of states): 17 min on 16 vCPUs (Intel Xeon).", "r²SCAN+U+SOC single point with band energies (20 atoms, 80 k-points, bands at 19 k-points): 5.7 min on 16 vCPUs (Intel Xeon).", "Together these used 51 vCPU-hours."]}}